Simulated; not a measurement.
{"formula": "Sc6AsP2S3", "space_group": "C2/m", "property": "electric field gradients and quadrupole couplings", "method": {"name": "r²SCAN", "program": "dft", "known_error": "In our tests on 74 crystals, 83 quadrupole couplings of various elements lay typically 10% from the measured ones, and within 25% four times in five, though small ones can be far off."}, "notes": ["The gradients are for atoms at rest. Vzz is the tensor's principal value of largest size. A coupling is the size of eQVzz/h, for the isotope's tabulated quadrupole moment Q (Stone, IAEA, INDC(NDS)-0833, 2021). A site's number counts its element's sites in the structure's order."], "caution": "Some of these results are doubtful; see the notes after them.", "values": {"sites": {"Sc1": {"Vzz_1e21_V_per_m2": 0.2, "asymmetry": 0.28, "isotope": "45Sc", "quadrupole_coupling_size_MHz": 1.07, "highest_NQR_line_MHz": 0.228}, "Sc2": {"Vzz_1e21_V_per_m2": 0.24, "asymmetry": 0.21, "isotope": "45Sc", "quadrupole_coupling_size_MHz": 1.27, "highest_NQR_line_MHz": 0.272}, "Sc3": {"Vzz_1e21_V_per_m2": 0.19, "asymmetry": 0.13, "isotope": "45Sc", "quadrupole_coupling_size_MHz": 1.01, "highest_NQR_line_MHz": 0.215}, "As": {"Vzz_1e21_V_per_m2": 0.33, "asymmetry": 0.37, "Vzz_axis": "at 54° to its shortest bond (to Sc)", "isotope": "75As", "quadrupole_coupling_size_MHz": 2.47, "highest_NQR_line_MHz": 1.26}, "P": {"Vzz_1e21_V_per_m2": 0.23, "asymmetry": 0.13}, "S1": {"Vzz_1e21_V_per_m2": -0.75, "asymmetry": 0.36, "isotope": "33S", "quadrupole_coupling_size_MHz": 1.26, "highest_NQR_line_MHz": 0.646}, "S2": {"Vzz_1e21_V_per_m2": -0.62, "asymmetry": 0.15, "isotope": "33S", "quadrupole_coupling_size_MHz": 1.05, "highest_NQR_line_MHz": 0.525}}}, "structure": {"cell": {"a": 16.331, "b": 3.74, "c": 7.505, "beta": 103.34}, "sites": [["Sc", "4i", 0.1681, 0, 0.0932], ["Sc", "4i", 0.1694, 0, 0.5779], ["Sc", "4i", 0.497, 0, 0.7459], ["As", "2a", 0, 0, 0], ["P", "4i", 0.3331, 0, 0.6659], ["S", "2c", 0, 0, 0.5], ["S", "4i", 0.3341, 0, 0.1662]], "relaxed_in": "r²SCAN", "starting_structure": "a calculated one from the Alexandria database"}, "ground_state": {"method": "r²SCAN", "program": "dft", "energy_above_hull_meV_per_atom": 5, "magnetic_order": "none"}, "notes_on_the_results": {"notes": ["At As, a coarser mesh of k-points changes the gradient by 22%.", "By Löwdin's projections, As's p orbital along the axis of Vzz holds 1.40 electrons, and the two across it 1.38 each on average. These counts move charge from anions to cations, so they compare only between sites with like neighbours, and to about 0.03 electron. In our tests an imbalance of under 0.2 electron followed the gradient poorly.", "At Sc1, Sc2, Sc3, P, S1 and S2, a coarser mesh of k-points may change the gradient by up to a quarter, or by 0.04 × 10²¹ V/m² where it is small."]}, "run_times": {"this_property": ["r²SCAN single point with electric field gradients, 2 runs (12 atoms): 14 s (450 k-points) and 22 s (972 k-points) on 16 vCPUs (AMD EPYC).", "r²SCAN single point (12 atoms, 450 k-points): 19 s on 16 vCPUs (AMD EPYC).", "Together these used 15 vCPU-minutes."]}}